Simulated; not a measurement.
{"formula": "Ti2Ta6V", "space_group": "C2/m", "property": "orbital make-up of the electronic states", "method": {"name": "r²SCAN, with Löwdin's projections of the states", "program": "our DFT code", "known_error": "In our tests on 61 crystals, our DFT code and VASP agreed within 0.05 eV on a centre and 1 point on a share nine times in ten, but another choice of orbitals often changes a share by 10 to 60% of itself, and typically moves a centre by 0.1 eV, or by 0.3 for an early metal's d and 0.7 for a metal's p."}, "notes": ["Our DFT code projects the states on free atoms' orbitals, made orthogonal by Löwdin's method, and our own script averages over energy, so counts and shares are approximate.", "A shell's centre is the mean energy of the middle 80% of its filled states, over all its element's atoms, and its marks are the means around their 10% and 90% points. Its count includes its share of the bonds, so a formally empty shell has one too.", "Energies are from the Fermi level, and states are counted down to −17 eV. A shell may have gaps between its marks, so its centre is a mean and needn't be a level. Weight in a distant band can pull a mark far out, and the centre too.", "Densities of states are of both spins, and are converged to about 5%, except beside narrow peaks and in dips. Those at the Fermi level are averaged over about 0.1 eV, so beside a steep edge they take in its tail.", "The rest of the states lies in shells that aren't named, such as most elements' outer s, or in no orbital, as between the atoms. Most metals' empty p shells aren't projected on, so their neighbours' counts and shares take in part of that weight.", "These states are calculated without spin–orbit coupling, which would split Ta 5d.", "The remaining notes are on the crystal's structure and ground state.", "r²SCAN can give a metal moments that are too large, or that the real one lacks, and can choose the wrong order."], "values": {"filled_shells": {"Ti 3d": {"electrons_per_atom": 2.8, "centre_eV": -1.26, "lower_mark_eV": -3.2, "upper_mark_eV": -0.2}, "Ta 5d": {"electrons_per_atom": 4.1, "centre_eV": -1.71, "lower_mark_eV": -3.5, "upper_mark_eV": -0.4}, "V 3d": {"electrons_per_atom": 3.8, "centre_eV": -1.48, "lower_mark_eV": -3.1, "upper_mark_eV": -0.4}}, "states_at_the_fermi_level_per_eV_per_atom": 1.36, "mean_states_per_eV_per_atom_in_ranges_from_the_fermi_level": {"−1.5 to 0 eV": 1.51, "−0.3 to 0 eV": 1.38, "0 to 0.3 eV": 1.21, "0 to 1.5 eV": 0.77}, "shares_at_the_fermi_level_percent": {"Ta 5d": 50, "Ti 3d": 25, "V 3d": 9, "the rest": 16}, "states_at_the_fermi_level_per_eV_per_atom_of_its_element": {"Ti 3d": 1.53, "Ta 5d": 1.02, "V 3d": 1.05}}, "structure": {"cell": {"a": 13.388, "b": 4.62, "c": 5.454, "beta": 111.14}, "sites": [["Ti", "4i", 0.2174, 0, 0.1046], ["Ta", "4i", 0.111, 0, 0.5475], ["Ta", "4i", 0.333, 0, 0.6705], ["Ta", "4i", 0.4445, 0, 0.2185], ["V", "2a", 0, 0, 0]], "relaxed_in": "r²SCAN", "starting_structure": "a calculated one from the Alexandria database"}, "ground_state": {"method": "r²SCAN", "program": "our DFT code", "energy_above_hull_meV_per_atom": 79, "magnetic_order": "antiferromagnetic"}, "notes_on_the_results": {"notes": ["Within 1.5 eV of the Fermi level the density of states, per eV and atom and averaged over about 0.1 eV, is highest (1.64) at −1.45 eV. It stays above half of that from −1.68 to +0.78 eV, which reaches beyond those 1.5 eV. Within 1.5 eV of the Fermi level it is lowest (0.30) at +1.25 eV."]}, "run_times": {"this_property": ["Our DFT code, r²SCAN single point with density of states (18 atoms, 8×8×8 k-mesh, 15×15×15 k-mesh for the density of states, spin-polarised): 7.3 min on 16 vCPUs (AMD EPYC)."]}}